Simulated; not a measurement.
{"formula": "SrAg2NpBr8", "space_group": "P-1", "property": "magnetic ordering temperature, exchange couplings and magnons", "method": {"name": "r²SCAN+U (U = 1 eV on Np) fit to collinear orders' energies, with a classical Monte Carlo", "program": "The DFT code and UppASD 6.0.2", "known_error": "Our tests had too few crystals with such spins to give its error."}, "notes": ["These values belong to the calculated collinear order, which may well not be the real one, and another order would have others.", "The couplings are from the energies of collinear orders, with the relaxed crystal held. 14 runs were made, in cells of up to 24 atoms. The k-meshes have 12 to 18 points.", "The Curie–Weiss temperature is much rougher than an ordering temperature, and can have the wrong sign where couplings compete.", "With the same couplings, quantum spins S would have mean-field and Curie–Weiss temperatures (S + 1)/S times as large as these classical ones.", "With a U the couplings and magnons may still be too strong. Classical spins order too low, which can hide that in the temperature.", "The remaining notes are on the crystal's structure and ground state.", "The ground state's moments on neptunium are the spins alone, without the orbital moments that spin–orbit coupling brings. The real moments on neptunium, and their order, may be quite different, or they may vanish.", "r²SCAN+U can choose the wrong magnetic order, or give one to a crystal that really has none."], "caution": "Some of these results are doubtful; see the notes after them.", "values": {"neel_temperature_K": null}, "structure": {"cell": {"a": 6.923, "b": 7.122, "c": 8.938, "alpha": 71.75, "beta": 89.33, "gamma": 78.31}, "sites": [["Ag", "2i", 0.4898, 0.3209, 0.1874], ["Sr", "1a", 0, 0, 0], ["Np", "1b", 0, 0, 0.5], ["Br", "2i", 0.0898, 0.2608, 0.2075], ["Br", "2i", 0.1262, 0.2225, 0.6699], ["Br", "2i", 0.372, 0.7632, 0.5217], ["Br", "2i", 0.4104, 0.7431, 0.0799]], "relaxed_in": "r²SCAN+U (U = 1 eV on Np)", "starting_structure": "a calculated one from the Alexandria database"}, "ground_state": {"method": "r²SCAN+U", "program": "dft", "energy_above_hull_meV_per_atom": 28, "magnetic_order": "antiferromagnetic", "kind_of_order_is_decided_in_this_method": false}, "notes_on_the_results": {"notes": ["The fit is too poor for any of the figures below to be given as a value. Such a misfit comes from couplings of more than two spins, from orbitals that are filled differently in different orders, or from longer couplings than could be fitted.", "They are fitted to E = −Σ J e·e over pairs of unit vectors, so a positive J favours parallel spins. There are 4 couplings, out to 8.9 Å, which take in those of longer bonds. Of the couplings, 2 are too small to tell from none, and taken as none. The fit misses the energies by 0.03 meV per spin, where those energies span 0.36 meV per spin. The spins are Np 3.0 μB, by the orders' net moments. Spin–orbit coupling is left out, and the functional describes the f moments of Np badly, so what follows may be far from the truth.", "The chief couplings in meV, each with the first atom's number of such neighbours and how their spins lie: Np–Np −0.11 (2 at 6.92 Å, opposed), −0.05 (2 at 8.87 Å, opposed).", "All of one atom's couplings add up to: Np +0.33 meV. In such a sum each counts as positive where it favours this order. In the model, parallel spins lie 0.33 meV per spin above this order, with the structure held.", "In the model this order is stable against every small turn, so no spiral, canting or other order lies lower.", "In a classical Monte Carlo (UppASD) it orders at 0.51 K, against 1.3 K in mean field. In one direction its order has next to no stiffness, since its layers or chains are hardly coupled or since couplings cancel, and a lone layer or chain of such spins never quite orders. So the Monte Carlo's figure is only an estimate: the temperature at which the order spreads across the finite sample that was simulated, or across one of its layers. Whether and where the real crystal orders would depend on its anisotropy and on quantum fluctuations, which are left out. The Curie–Weiss temperature is −1.3 K for these classical spins.", "Magnons, by UppASD's linear spin-wave theory without anisotropy: their band is 0.22 meV wide, and long waves travel at 0.23 km/s in the fastest direction. The long waves' speed in the slowest direction couldn't be settled.", "The remaining notes are on the crystal's structure and ground state.", "The magnetic order is undecided, since the lowest states are too close to rank with confidence."]}, "run_times": {"this_property": ["r²SCAN+U single point, 14 runs (24 atoms, spin-polarised): from 21 s (12 k-points) to 95 s (18 k-points) on 16 vCPUs, summing to 12 min.", "UppASD, classical Heisenberg Monte Carlo temperature scan with the model's ground state and spin waves (2 spins and 4 couplings per cell, supercells of some thousands of spins): 56 s on 16 vCPUs (AMD EPYC).", "Together these used 3.4 vCPU-hours."]}}